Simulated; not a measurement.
{"formula": "Ca3NbN3", "space_group": "Cmcm", "property": "relaxed structure and formation energy", "method": {"name": "r²SCAN", "program": "dft", "known_error": "On compounds other than oxides and halides in our tests, it missed measured formation enthalpies by 0.06 eV per atom and volumes by 1.6% on average. Its competing phases and elements may have used one too. Put on one zero, their energies agreed within 0.13 meV per atom in nine of ten, but about one magnetic run in fifty ended in another state."}, "notes": ["A learned potential took the relaxation's first steps, and DFT finished it. No distortion of lower symmetry was looked for, except any that an order of spins or orbitals brings, so the crystal may be unstable against one.", "The hull is built from a list of measured and predicted phases of these elements, in the same method. Most of those were relaxed by a learned potential and then loosely by DFT, which in a few left the potential's cell as it was.", "In our tests the cohesive energies of 22 transition metals missed by 0.4 eV per atom on average, and a compound carries its elements' errors in proportion.", "A label such as Ca1 counts that element's sites, in the structure's order.", "The formation energy is relative to fcc Ca, bcc Nb and N₂ molecules.", "Our list of phases has no other structure of this formula, so none was compared."], "structure": {"cell": {"a": 8.756, "b": 10.628, "c": 5.134}, "sites": [["Ca", "4c", 0, 0.107, 0.25], ["Ca", "8g", 0.2201, 0.3885, 0.25], ["Nb", "4c", 0, 0.6915, 0.25], ["N", "4c", 0, 0.8739, 0.25], ["N", "8g", 0.2033, 0.6175, 0.25]], "relaxed_in": "r²SCAN", "before_relaxation": {"source": "a calculated one from the Open Quantum Materials Database", "space_group": "Cmcm", "cell": {"a": 8.756, "b": 10.57, "c": 5.131}, "sites": [["Ca", "4c", 0, 0.108, 0.25], ["Ca", "8g", 0.2196, 0.3876, 0.25], ["Nb", "4c", 0, 0.6903, 0.25], ["N", "4c", 0, 0.8746, 0.25], ["N", "8g", 0.2066, 0.6174, 0.25]]}}, "values": {"formation_energy_eV_per_atom": -1.209, "energy_above_hull_meV_per_atom": 5, "cohesive_energy_eV_per_atom": 5.07, "band_gap_eV": 0.9, "gap_is_direct": false, "least_direct_gap_eV": 0.93, "density_g_per_cm3": 3.55, "volume_Å3_per_atom": 17.06, "magnetic_order": "none", "dimensions_of_bonding": 3, "is_polar": false, "nearest_neighbours_Å": {"Nb–N": 1.94, "Ca–N": 2.44}, "neighbours": {"Ca1": "5 N (1 at 2.48, 2 at 2.58 and 2 at 2.60 Å) [CaN₅ square pyramid]", "Ca2": "5 N (4 at 2.44 to 2.57 and 1 at 2.96 Å) [distorted CaN₅ square pyramid]", "Nb": "3 N (1 at 1.94 and 2 at 1.95 Å) [NbN₃ trigonal plane]", "N1": "1 Nb at 1.94 Å and 5 Ca (2 at 2.46, 1 at 2.48 and 2 at 2.58 Å)", "N2": "1 Nb at 1.95 Å and 5 Ca (4 at 2.44 to 2.60 and 1 at 2.96 Å)"}, "shortest_distances_of_other_pairs_Å": {"Ca–Nb": 3.22, "Ca–Ca": 3.38}, "lowest_mixture_of_other_formulas": [{"formula": "Ca2NbN3", "space_group": "Cc", "share_of_atoms": 0.857, "formation_energy_eV_per_atom": -1.416, "structure_is_from": "our own calculations"}, {"formula": "Ca", "share_of_atoms": 0.143}], "energy_above_that_mixture_meV_per_atom": 5}, "notes_on_the_results": {"notes": ["Through its 5 N, Ca1 shares edges with 8 Ca, and corners with 4 Ca (Ca–N–Ca 79 to 171°) and 5 Nb. Through its 5 N, Ca2 shares edges with 7 Ca and 1 Nb, and corners with 6 Ca (Ca–N–Ca 79 to 173°) and 3 Nb. Through its 3 N, Nb shares edges with 2 Ca, and corners with 11 Ca.", "The relaxed crystal is itself among the listed phases, one built by analogy with a form of Ca₃VN₃.", "No moments survive from a start with parallel spins.", "The band gap is indirect, from a point near k = (0.03, 0.03, 0.49) to a point near k = (0.33, 0, 0). The least direct gap lies at a point near k = (0.03, 0.03, 0.49). Here k is in the reciprocal axes of the conventional cell.", "At its size, the gap in r²SCAN is typically 20 to 40% too narrow, by our tests, and can be under half the real one."]}, "run_times": {"relaxation_and_ground_state": ["The learned potential PET-MAD, first guess at the structure, which DFT may not use (14 atoms): 17 s on 4 vCPUs (AMD EPYC).", "r²SCAN single point, 3 runs (14 atoms): from 16 s (48 k-points, spin-polarised) to 20 s (180 k-points) on 4 vCPUs (AMD EPYC), summing to 54 s.", "r²SCAN relaxation (14 atoms, 90 k-points, 6 steps): 12 s on 16 vCPUs (AMD EPYC).", "r²SCAN single point with band energies (14 atoms, 90 k-points, bands at 99 k-points): 17 s on 16 vCPUs (AMD EPYC).", "r²SCAN single point with band energies, 4 runs (14 atoms, 90 k-points): from 15 s (bands at 17 k-points) to 18 s (bands at 16 k-points) on 4 vCPUs (AMD EPYC), summing to 64 s.", "Together these used 17 vCPU-minutes."]}}